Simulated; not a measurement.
{"formula": "C14H24Cu2O18", "space_group": "P-1", "property": "refractive index and optical absorption", "method": {"name": "r²SCAN+rVV10 by independent particles, moved to HSE06's gap, without excitons, local fields, phonons or spin–orbit coupling", "program": "dft", "known_error": "We have no test on magnets, and in our tests on 54 other crystals with direct gaps over 1.2 eV, it missed the refractive index measured below the gap by 3% on average."}, "notes": ["In a magnet one shift for all transitions is crude, and those within an ion's own shell, which colour many such crystals, are missing. Local fields would lower the index and the absorption most for light polarised perpendicular to its chains.", "The onsets share the error of HSE06's gap. In our tests on nine magnetic oxides of copper, HSE06's gap was always wider than the measured one, by 1.4 eV on average.", "Coordinates of k are in the reciprocal axes of the conventional cell.", "The remaining notes are on the crystal's structure and ground state.", "r²SCAN binds monovalent Cu in oxides too weakly against divalent Cu and the metal, by about 0.1 eV for each Cu atom in our test against measurement. So it makes Cu₂O unstable against CuO and Cu, though the real one is stable.", "Without a U, the gap in r²SCAN+rVV10 of a compound with moments on an open d shell can be several times too narrow.", "r²SCAN+rVV10 can choose the wrong magnetic order, or give one to a crystal that really has none."], "caution": "The crystal's structure or ground state is in some doubt; see the notes after the results.", "structure": {"cell": {"a": 6.442, "b": 9.152, "c": 10.871, "alpha": 62.64, "beta": 73.36, "gamma": 65.07}, "sites": [["Cu", "2i", 0.0615, 0.2716, 0.0782], ["H", "2i", 0.0855, 0.9616, 0.7306], ["H", "2i", 0.176, 0.9625, 0.2168], ["H", "2i", 0.2402, 0.1186, 0.7502], ["H", "2i", 0.2705, 0.6254, 0.6642], ["H", "2i", 0.3097, 0.6301, 0.012], ["H", "2i", 0.3516, 0.1237, 0.5979], ["H", "2i", 0.3714, 0.5759, 0.8852], ["H", "2i", 0.3861, 0.3286, 0.3398], ["H", "2i", 0.3677, 0.7483, 0.411], ["H", "2i", 0.4665, 0.112, 0.161], ["H", "2i", 0.491, 0.1887, 0.9933], ["H", "2i", 0.5223, 0.1352, 0.3672], ["C", "2i", 0.0262, 0.5377, 0.4259], ["C", "2i", 0.0834, 0.3809, 0.8101], ["C", "2i", 0.0767, 0.4889, 0.6586], ["C", "2i", 0.1817, 0.6334, 0.3695], ["C", "2i", 0.1989, 0.6021, 0.599], ["C", "2i", 0.2531, 0.6731, 0.4546], ["C", "2i", 0.3039, 0.669, 0.2246], ["O", "2i", 0.0725, 0.4538, 0.8891], ["O", "2i", 0.061, 0.0602, 0.2445], ["O", "2i", 0.1091, 0.2221, 0.8568], ["O", "2i", 0.2682, 0.669, 0.9182], ["O", "2i", 0.3264, 0.0446, 0.6952], ["O", "2i", 0.4471, 0.2157, 0.414], ["O", "2i", 0.3898, 0.2023, 0.079], ["O", "2i", 0.3671, 0.5482, 0.1804], ["O", "2i", 0.3505, 0.8079, 0.1584]], "relaxed_in": "r²SCAN+rVV10", "starting_structure": "a measured one from the Crystallography Open Database"}, "values": {"refractive_index_at_long_wavelengths": 1.68, "electronic_permittivity": 2.82, "refractive_index_at_589_nm": 1.71, "refractive_index_at_589_nm_by_polarisation": {"at 48° from a": 1.55, "at 27° from b": 1.77, "at 43° from c": 1.81}, "birefringence_at_long_wavelengths": 0.23, "birefringence_at_589_nm": 0.265, "abbe_number": 26, "onset_of_direct_absorption_at_1_per_μm_eV": 3.61, "onset_above_band_gap_eV": 0.11, "onset_of_direct_absorption_at_10_per_μm_eV": 4.57, "direct_absorption_at_589_nm_per_μm": 0, "efficiency_of_an_ideal_solar_cell_0.5_μm_thick_by_direct_absorption_percent": 0.5}, "ground_state": {"method": "r²SCAN+rVV10", "program": "dft", "energy_above_hull_meV_per_atom": 106, "magnetic_order": "ferromagnetic", "kind_of_order_is_decided_in_this_method": false}, "notes_on_the_results": {"notes": ["Every transition is moved up by 1.75 eV, which makes the least direct gap 3.60 eV, as in HSE06. The band gap in HSE06 is 3.51 eV, and without a phonon or the flip of a spin nothing is absorbed between the two.", "The transition across r²SCAN+rVV10's least direct gap, at the zone-boundary point k = (0, 0.5, 0), is weak: its Kane energy 2|p|²/m is 0.02 eV, as a mean over polarisations. That is summed over the 2 transitions within about 0.03 eV of the lowest. The first transition at that point whose mean Kane energy is 1 eV or more lies 1.72 eV higher.", "Some polarisation reaches 1 per μm at 3.60 eV, and at 4.65 eV all of them do, a spread of 1.05 eV. The first polarisation lies at 56° from c and the last at 10° from b, 72° apart. In between, the strongest absorption falls back to 0.00 per μm, at 3.78 eV.", "Up to 11 eV, the mean ε₂, smoothed, has 6 peaks, of which the lowest in energy and the most prominent are 2.1 at 4.8 eV, 2.2 at 6.3 eV, 2.0 at 6.8 eV and 1.3 at 8.6 eV.", "The remaining notes are on the crystal's structure and ground state.", "The crystal's relaxation moved far from the starting structure.", "Its volume ends 9% smaller and its cell's b ends 13% longer than in the measured structure from which it began. The calculation leaves out thermal and zero-point expansion.", "The magnetic order is undecided, since the lowest states are too close to rank with confidence.", "The gap depends on the order: in r²SCAN+rVV10 and on the same k-points, another state, with opposed spins and no net moment, has a gap that is 0.07 eV wider."]}, "run_times": {"this_property": ["HSE06 single point with band energies (58 atoms, 18 k-points, bands at 6 k-points, spin-polarised): 75 s on 32 vCPUs (AMD EPYC).", "r²SCAN+rVV10 single point with independent-particle optics, 2 runs (58 atoms, 96 k-points, spin-polarised): 2.8 min (1 k-point for the optics, 74 empty bands) and 54 min (131 empty bands) on 16 vCPUs (AMD EPYC).", "Together these used 16 vCPU-hours."]}}